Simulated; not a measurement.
{"formula": "SrYAuS3", "space_group": "P2_1/m", "property": "refractive index and optical absorption", "method": {"name": "r²SCAN by independent particles, moved to HSE06's gap, without excitons, local fields, phonons or spin–orbit coupling", "program": "dft", "known_error": "In our tests on 54 crystals with direct gaps over 1.2 eV, it missed the refractive index measured below the gap by 3% on average, while Abbe numbers were about a quarter too high, and absorption near the edge was often only half the measured."}, "notes": ["The remaining notes are on the crystal's structure and ground state.", "The ground state's two gaps alone don't show whether spin–orbit coupling has inverted the bands."], "caution": "Some of these results are doubtful; see the notes after them.", "values": {"refractive_index_at_long_wavelengths": 2.58, "electronic_permittivity": 6.65, "refractive_index_at_589_nm": 2.79, "refractive_index_at_589_nm_by_polarisation": {"nearly perpendicular to the ab plane": 2.67, "along b": 2.75, "at 6° from a": 2.95}, "birefringence_at_long_wavelengths": 0.17, "birefringence_at_589_nm": 0.275, "abbe_number": null, "onset_of_direct_absorption_at_1_per_μm_eV": 0.9, "onset_above_band_gap_eV": 0.02, "onset_of_direct_absorption_at_10_per_μm_eV": 3.32, "direct_absorption_at_589_nm_per_μm": 5.3, "efficiency_of_an_ideal_solar_cell_0.5_μm_thick_by_direct_absorption_percent": 20.9}, "structure": {"cell": {"a": 7.714, "b": 3.986, "c": 9.595, "beta": 106.53}, "sites": [["Sr", "2e", 0.2515, 0.25, 0.2854], ["Y", "2e", 0.6893, 0.25, 0.1615], ["Au", "2e", 0.126, 0.25, 0.5844], ["S", "2e", 0.061, 0.25, 0.8277], ["S", "2e", 0.5701, 0.25, 0.8653], ["S", "2e", 0.6927, 0.25, 0.4568]], "relaxed_in": "r²SCAN", "starting_structure": "a calculated one from the Open Quantum Materials Database"}, "ground_state": {"method": "r²SCAN", "program": "dft", "energy_above_hull_meV_per_atom": 86, "magnetic_order": "none"}, "notes_on_the_results": {"notes": ["Every transition is moved up by 0.56 eV, which makes the least direct gap 0.88 eV, as in HSE06. That is also its band gap.", "The transition across r²SCAN's least direct gap, at Γ, is weak: its Kane energy 2|p|²/m is 0.33 eV, as a mean over polarisations. The first transition at that point whose mean Kane energy is 1 eV or more lies 2.87 eV higher.", "Some polarisation reaches 1 per μm at 0.88 eV, and at 1.94 eV all of them do, a spread of 1.06 eV. The first polarisation lies along b and the last nearly perpendicular to the ab plane, 90° apart. In between, the strongest absorption falls back to 0.95 per μm, at 1.44 eV.", "Up to 8 eV, the mean ε₂, smoothed by 0.1 eV, has peaks of 0.69 at 1.0 eV, 8.0 at 4.7 eV and 7.7 at 7.3 eV.", "Light of 589 nm lies above the direct gap, so the index there is the real part of a complex one, which we haven't tested and which can change fast with the wavelength. The mean index doesn't rise from 656 nm to 486, where it is 2.80 and 2.77, so it has no Abbe number.", "Sunlight (AM1.5G) offers 52.1 mA/cm² above the band gap of 0.88 eV, of which a film 500 nm thick on a mirror, with no reflection at its front, absorbs 38.6. With only the radiative loss of a perfect absorber with that gap, a film's efficiency would be 20.9%. That is as uncertain as the absorption near the edge.", "The shift exceeds the gap that it corrects, so the strength of the absorption near the edge is uncertain. If p, d or f levels of Au form a band edge, spin–orbit coupling mixes them, which can brighten a weak or forbidden transition, though not one that parity forbids, and can shrink the spread between polarisations.", "The onsets share the error of HSE06's gap. In our tests on 27 semiconductors to which it gave under 1 eV, HSE06 missed the measured gap by 0.2 eV on average.", "The remaining notes are on the crystal's structure and ground state.", "In r²SCAN, a gap as narrow as this crystal's is often half the real one, or less."]}, "run_times": {"this_property": ["HSE06 single point with band energies (12 atoms, 70 k-points, bands at 2 k-points): 26 s on 16 vCPUs (AMD EPYC).", "r²SCAN single point with independent-particle optics (12 atoms, 120 k-points, 60-point k-mesh for the optics, 131 bands, k·p interpolation between the k-points): 61 s on 4 vCPUs (AMD EPYC).", "r²SCAN single point with independent-particle optics (12 atoms, 120 k-points, 1 k-point for the optics, 36 empty bands): 25 s on 4 vCPUs (AMD EPYC).", "Together these used 13 vCPU-minutes."]}}